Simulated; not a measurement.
{"material": "Ti₃AlC₂ on ZnO(10-10)", "family": "contacts to zinc oxide and gallium oxide", "design": {"semiconductor": "ZnO", "face": "(10-10)", "contact": "Ti3AlC2"}, "name": "Ti₃AlC₂ on ZnO(10-10)", "semiconductor": "ZnO", "semiconductor_face": "(10-10)", "contact": "Ti3AlC2", "contact_structure": "MAX phase", "contact_space_group": "P6_3/mmc", "spin": "none, so any magnetic order is left out", "terminating_element": null, "segregated_element": null, "method": "Periodic cells of alternating semiconductor and contact, each with two interfaces and its own orientation of the contact, which takes the strain. The learned potential PET-MAD chose each cell's endings and arrangement. Our DFT code then relaxed all but the semiconductor's middle in r²SCAN (PAW, 480 eV). A barrier joins r²SCAN's Fermi level to the bulk's HSE06 band edges through the electrostatic potential in that middle, with spin–orbit coupling in the valence edge. It and the interface energy are means of the cell's two interfaces. The interface energy is against the bulk semiconductor and the strained contact, whose strain energy is the learned potential's, at the chemical potentials given, which are in the middle of any range that is left free, and against the pure element for any added atoms. That with no reservoir has each cell at the potentials that favour it least, of those that the two crystals allow. A relaxation has settled once its forces are under 0.12 eV/Å and the next step promises under 0.03 eV, or once they are under 0.35 eV/Å and two steps have gained under 0.03 eV.", "check_against_measurements": {"summary": "This method failed its comparison with measurements on such contacts. Against published electron barriers of 28 contacts on ZnO and β-Ga₂O₃, it was 0.57 eV off (root mean square), and 0.28 eV too low on average. The difference between two contacts was 0.75 eV off, which is worse than the 0.25 eV of predicting none, as it makes barriers vary with the metal far more than measured ones do. Compounds and interface energies are unchecked. That comparison came before the search was made to favour stoichiometric faces, and a rerun of most of its cases was still worse than predicting none. The calculated gaps of ZnO and β-Ga₂O₃ are only 2.50 and 4.19 eV, against a measured 3.35 (as quoted in Allen's thesis, University of Canterbury, 2008) and 4.88 (as quoted by Mock et al., Physical Review B 96, 245205, 2017), so hole barriers are probably too low. So these values are this method's, and aren't known to be a real contact's.", "properties": {}}, "notes": ["every interface is clean and at 0 K; the search lets the outer 3 to 4 Å of each crystal mix, which for a reactive metal can take up most or all of the contact, as that may be only 11 Å thick", "the search is short and can miss the lowest arrangement, and the barriers have no image lowering or band bending", "the k-mesh is shifted to leave out the zone's centre, so states at a band's very edge aren't sampled; a negative barrier means that the Fermi level lies in the band, and its size is rough", "VASP supplied the band edges' small steps from the k-mesh to the true extrema, and the spin–orbit shift", "in choosing the cells, any more or less O than a stoichiometric face has was priced at whichever end of the semiconductor's range of chemical potentials favours it least"], "caution": "Some of these results are doubtful; see the notes after them.", "electron_barrier_eV": -0.3, "hole_barrier_eV": 2.8, "hse06_band_gap_eV": 2.5, "interface_energy_J_per_m2": -2.96, "interface_energy_with_no_reservoir_J_per_m2": 0.26, "values_are": "means over the cells", "cells_without_a_result": 0, "barrier_standard_error_eV": 0.32, "barrier_standard_error_is": "from the difference between a cell's two interfaces", "chemical_potentials_against_the_elements_eV": {"Zn": -1.64, "O": -1.64, "Ti": -0.62, "Al": -1.86, "C": -0.93}, "cells": [{"contact_face": "(0001)", "contact_strains_percent": [5.5, -1.7], "area_angstrom2": 33.8, "formula": "C16Al4O34Ti25Zn31", "electron_barrier_eV": -0.3, "hole_barrier_eV": 2.8, "interface_energy_J_per_m2": -2.96, "rough_electron_barriers_at_the_semiconductors_upper_and_lower_faces_from_the_field_in_its_middle_eV": [-0.62, 0.02], "k_mesh": [6, 6, 1], "largest_force_eV_per_angstrom": 0.046, "relaxation_settled": true, "thickest_mixed_layer_angstrom": 1.1, "contact_atoms": 45, "contact_atoms_over_3.6_angstrom_from_the_semiconductors": 27, "structure_from_the_learned_potential": {"lattice_angstrom": [[3.239, 5.226, 0.0], [-3.239, 5.226, 0.0], [-0.005, 1.242, 38.748]], "species": ["Ti", "Ti", "Ti", "Ti", "C", "C", "C", "C", "Ti", "Ti", "Ti", "Ti", "O", "O", "O", "Zn", "Zn", "Zn", "Zn", "O", "O", "O", "O", "Zn", "Zn", "Zn", "O", "Zn", "O", "Zn", "O", "Zn", "O", "Zn", "O", "Zn", "O", "Zn", "O", "Zn", "O", "Zn", "O", "Zn", "O", "Zn", "O", "Zn", "O", "Zn", "O", "Zn", "O", "Zn", "O", "Zn", "O", "Zn", "Zn", "O", "O", "O", "Zn", "O", "Zn", "Zn", "Zn", "O", "O", "O", "O", "Zn", "Zn", "Ti", "Zn", "O", "O", "O", "Ti", "Ti", "Ti", "Ti", "C", "C", "C", "C", "Ti", "Ti", "Ti", "Ti", "C", "C", "C", "C", "Ti", "Ti", "Ti", "Ti", "Al", "Al", "Al", "Al", "Ti", "Ti", "Ti", "Ti", "C", "C", "C", "C"], "cartesian_positions_angstrom": [[-0.015, 9.963, -13.409], [0.014, 4.737, -13.408], [-1.62, 7.382, -13.408], [1.618, 7.36, -13.378], [-1.62, 5.591, -12.183], [-0.005, 8.217, -12.126], [0.006, 2.992, -12.126], [1.619, 5.633, -12.094], [-1.621, 3.89, -11.049], [0.101, 1.166, -11.038], [-0.107, 6.39, -11.039], [1.62, 3.891, -10.988], [-1.622, 7.374, -9.791], [-0.008, 4.777, -9.744], [0.007, 9.999, -9.745], [-0.303, 2.731, -8.993], [0.327, 7.942, -8.991], [-0.003, 10.439, -7.621], [-0.002, 5.216, -7.612], [0.004, 8.488, -7.23], [-0.0, 3.267, -7.225], [1.62, 5.83, -6.675], [-1.622, 5.822, -6.68], [-1.617, 7.779, -6.444], [1.622, 7.782, -6.365], [1.619, 5.229, -4.685], [1.62, 3.257, -4.638], [-1.62, 5.258, -4.695], [-1.619, 3.286, -4.599], [0.0, 2.62, -3.74], [0.0, 0.64, -3.74], [0.0, 7.846, -3.74], [0.0, 5.866, -3.74], [0.0, 0.008, -1.87], [0.0, 8.479, -1.87], [0.0, 5.233, -1.87], [0.0, 3.253, -1.87], [1.619, 2.62, -0.935], [-1.619, 5.866, -0.935], [-1.619, 2.62, -0.935], [1.619, 5.866, -0.935], [-1.619, 5.233, 0.935], [-1.619, 3.253, 0.935], [1.619, 5.233, 0.935], [1.619, 3.253, 0.935], [0.0, 7.846, 1.87], [0.0, 5.866, 1.87], [0.0, 2.62, 1.87], [0.0, 0.64, 1.87], [0.0, 5.233, 3.74], [0.0, 3.253, 3.74], [0.0, 0.008, 3.74], [0.0, 8.479, 3.74], [-1.623, 2.619, 4.652], [1.608, 5.867, 4.67], [1.622, 2.619, 4.651], [-1.609, 5.868, 4.669], [-1.565, 5.161, 6.454], [1.566, 5.161, 6.455], [1.645, 3.191, 6.614], [-1.643, 3.191, 6.614], [0.001, 0.607, 7.259], [0.001, 2.561, 7.461], [0.001, 5.759, 7.541], [0.001, 7.735, 7.54], [0.007, 10.275, 8.931], [0.005, 4.932, 9.296], [0.001, 2.969, 9.449], [0.003, 8.353, 9.649], [1.756, 5.512, 10.221], [-1.746, 5.515, 10.222], [1.69, 7.51, 10.44], [-1.688, 7.514, 10.44], [-0.0, 9.729, 11.456], [-0.003, 5.723, 11.78], [1.786, 3.426, 12.292], [-1.786, 3.423, 12.296], [-0.004, 0.795, 12.535], [-0.004, 7.766, 13.688], [-0.009, 2.477, 13.705], [1.685, 5.076, 13.783], [-1.694, 5.076, 13.784], [-1.631, 6.869, 14.812], [1.621, 6.868, 14.813], [-0.006, 4.235, 14.818], [-0.005, 9.446, 14.868], [-0.006, 5.998, 16.049], [1.598, 3.372, 16.09], [-1.61, 3.373, 16.091], [-0.004, 0.778, 16.108], [1.613, 5.12, 17.389], [-0.006, 7.731, 17.387], [-0.006, 2.507, 17.399], [-1.625, 5.12, 17.389], [1.608, 6.874, 18.431], [-0.007, 9.486, 18.429], [-0.006, 4.269, 18.43], [-1.62, 6.874, 18.431], [-0.011, 6.017, 20.719], [1.612, 3.402, 20.719], [-1.629, 3.403, 20.717], [-0.006, 0.79, 20.718], [1.614, 6.876, 23.002], [-0.0, 9.482, 23.0], [-0.011, 4.257, 23.0], [-1.625, 6.872, 23.008], [1.614, 5.117, 24.04], [-0.003, 7.729, 24.049], [-0.009, 2.503, 24.049], [-1.625, 5.112, 24.049]]}, "structure_relaxed_in_r2scan": {"lattice_angstrom": [[3.239, 5.226, 0.0], [-3.239, 5.226, 0.0], [-0.007, 1.222, 38.698]], "species": ["Ti", "Ti", "Ti", "Ti", "C", "C", "C", "C", "Ti", "Ti", "Ti", "Ti", "O", "O", "O", "Zn", "Zn", "Zn", "Zn", "O", "O", "O", "O", "Zn", "Zn", "Zn", "O", "Zn", "O", "Zn", "O", "Zn", "O", "Zn", "O", "Zn", "O", "Zn", "O", "Zn", "O", "Zn", "O", "Zn", "O", "Zn", "O", "Zn", "O", "Zn", "O", "Zn", "O", "Zn", "O", "Zn", "O", "Zn", "Zn", "O", "O", "O", "Zn", "O", "Zn", "Zn", "Zn", "O", "O", "O", "O", "Zn", "Zn", "Ti", "Zn", "O", "O", "O", "Ti", "Ti", "Ti", "Ti", "C", "C", "C", "C", "Ti", "Ti", "Ti", "Ti", "C", "C", "C", "C", "Ti", "Ti", "Ti", "Ti", "Al", "Al", "Al", "Al", "Ti", "Ti", "Ti", "Ti", "C", "C", "C", "C"], "cartesian_positions_angstrom": [[-0.008, 9.97, -13.372], [0.009, 4.744, -13.372], [-1.619, 7.392, -13.373], [1.62, 7.368, -13.339], [-1.619, 5.62, -12.142], [-0.003, 8.24, -12.077], [0.003, 3.015, -12.078], [1.62, 5.642, -12.053], [-1.618, 3.921, -11.023], [0.113, 1.19, -11.017], [-0.112, 6.416, -11.017], [1.62, 3.92, -10.968], [-1.619, 7.403, -9.714], [0.004, 4.805, -9.691], [-0.004, 10.031, -9.691], [-0.3, 2.736, -8.993], [0.302, 7.962, -8.993], [-0.005, 10.455, -7.645], [0.005, 5.23, -7.645], [0.009, 8.516, -7.205], [-0.008, 3.29, -7.205], [1.619, 5.845, -6.66], [-1.62, 5.837, -6.673], [-1.619, 7.793, -6.456], [1.62, 7.798, -6.369], [1.619, 5.226, -4.713], [1.619, 3.26, -4.622], [-1.619, 5.258, -4.725], [-1.619, 3.292, -4.58], [0.0, 2.62, -3.74], [0.0, 0.64, -3.74], [0.0, 7.846, -3.74], [0.0, 5.866, -3.74], [0.0, 0.008, -1.87], [0.0, 8.479, -1.87], [0.0, 5.233, -1.87], [0.0, 3.253, -1.87], [1.619, 2.62, -0.935], [-1.619, 5.866, -0.935], [-1.619, 2.62, -0.935], [1.619, 5.866, -0.935], [-1.619, 5.233, 0.935], [-1.619, 3.253, 0.935], [1.619, 5.233, 0.935], [1.619, 3.253, 0.935], [0.0, 7.846, 1.87], [0.0, 5.866, 1.87], [0.0, 2.62, 1.87], [0.0, 0.64, 1.87], [0.0, 5.233, 3.74], [0.0, 3.253, 3.74], [0.0, 0.008, 3.74], [0.0, 8.479, 3.74], [-1.624, 2.624, 4.678], [1.612, 5.873, 4.652], [1.624, 2.625, 4.678], [-1.611, 5.873, 4.652], [-1.569, 5.184, 6.463], [1.573, 5.184, 6.464], [1.648, 3.211, 6.607], [-1.646, 3.211, 6.606], [0.002, 0.628, 7.275], [0.0, 2.586, 7.475], [0.001, 5.797, 7.524], [0.001, 7.774, 7.578], [0.006, 10.346, 8.98], [0.005, 4.972, 9.286], [-0.002, 3.006, 9.451], [0.002, 8.386, 9.632], [1.725, 5.557, 10.267], [-1.714, 5.562, 10.274], [1.681, 7.557, 10.439], [-1.682, 7.564, 10.435], [-0.002, 9.75, 11.481], [-0.012, 5.72, 11.791], [1.821, 3.409, 12.284], [-1.824, 3.409, 12.29], [-0.005, 0.781, 12.571], [-0.006, 7.785, 13.742], [-0.01, 2.458, 13.769], [1.662, 5.08, 13.832], [-1.676, 5.079, 13.836], [-1.636, 6.865, 14.836], [1.621, 6.864, 14.837], [-0.007, 4.24, 14.832], [-0.008, 9.457, 14.902], [-0.007, 5.994, 16.089], [1.605, 3.366, 16.125], [-1.62, 3.365, 16.128], [-0.008, 0.764, 16.147], [1.614, 5.108, 17.423], [-0.007, 7.718, 17.419], [-0.007, 2.497, 17.421], [-1.629, 5.109, 17.423], [1.609, 6.855, 18.474], [-0.007, 9.465, 18.479], [-0.008, 4.253, 18.466], [-1.624, 6.857, 18.473], [-0.008, 6.054, 20.733], [1.607, 3.45, 20.729], [-1.622, 3.441, 20.733], [-0.007, 0.826, 20.732], [1.613, 6.855, 22.98], [-0.007, 9.46, 22.98], [-0.007, 4.235, 22.982], [-1.628, 6.852, 22.98], [1.613, 5.112, 24.044], [-0.005, 7.716, 24.041], [-0.009, 2.491, 24.042], [-1.627, 5.098, 24.045]]}}], "notes_on_the_results": {"notes": ["in cell 1 one or more of the contact's atoms have at least four O neighbours, as in their oxide, which the mixed layer's thickness can miss; the barrier is that of this reacted interface", "in cell 1 the two interfaces together hold much more O than the semiconductor's formula gives, as the search could add and remove atoms; a real contact with less O to draw on could have another barrier", "at electron barriers under 0.37 eV the Fermi level is inside r²SCAN's own conduction band, whose electrons may hold the barrier up", "a negative interface energy may mean that the two crystals gain by reacting, or may come from where a free chemical potential was put in its range. The barrier is that of the arrangements found, and another search could give a different one", "the search could add or remove atoms at the chemical potentials given, as if from a reservoir, and the interface energy includes what that gained; had the two crystals been their only source, with pure elements left over, the same cells would give 0.26 J/m², or less if those elements reacted in turn"]}, "run_times": ["structure search with the learned potential PET-MAD (110 atoms): 675 s on 16 vCPUs (AMD EPYC).", "r²SCAN relaxation in our DFT code (110 atoms): 83 s on 16 vCPUs (AMD EPYC).", "r²SCAN single point in our DFT code (110 atoms): 307 s on 16 vCPUs (AMD EPYC)."]}